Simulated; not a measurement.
{"formula": "Na6CoBr8", "space_group": "R-3m", "property": "band gap", "method": {"name": "HSE06, without phonons or spin–orbit coupling", "program": "dft", "known_error": "In our tests on 44 magnetic insulators of 3d metals, HSE06 missed the measured gap, mostly an edge of absorption, by 0.7 eV on average, and was usually too wide."}, "notes": ["Whether the gap is direct is judged in the zone of the magnetic cell, which is twice as large as the crystal's primitive cell and folds its bands.", "Excitations within a partly filled d shell can absorb light far below this gap.", "The remaining notes are on the crystal's structure and ground state.", "r²SCAN+U+rVV10 can choose the wrong magnetic order, or give one to a crystal that really has none.", "With a U, an order of the d orbitals can distort a crystal far more than it really does."], "structure": {"cell": {"a": 8.27, "c": 20.154}, "sites": [["Na", "9d", 0.5, 0, 0.5], ["Na", "9e", 0.5, 0, 0], ["Co", "3a", 0, 0, 0], ["Br", "6c", 0, 0, 0.2499], ["Br", "18h", 0.1515, 0.8485, 0.0755]], "relaxed_in": "r²SCAN+U+rVV10 (U = 2.3 eV on Co)", "starting_structure": "a calculated one, made by putting other elements into a structure from the Materials Project or the Crystallography Open Database and relaxing it with the learned potential PET-OMat"}, "values": {"band_gap_eV": 4.0, "gap_type": "direct", "least_direct_gap_eV": 4.0, "sizes_of_the_largest_moments_within_atomic_spheres_μB": {"Co": 2.71}}, "ground_state": {"method": "r²SCAN+U+rVV10", "program": "dft", "energy_above_hull_meV_per_atom": 14, "band_gap_eV": 3.05, "magnetic_order": "antiferromagnetic"}, "notes_on_the_results": {"notes": ["The remaining notes are on the crystal's structure and ground state.", "The crystal's structure is within 0.1 Å of space group Fm-3m.", "The crystal's relaxation began in space group Fm-3m with 15 atoms in the primitive cell, and didn't keep that symmetry.", "The spins lie 8.2 Å or more apart and hardly couple, so they would be paramagnetic at all but the lowest temperatures."]}, "run_times": {"this_property": ["HSE06 single point with band energies (30 atoms, 8 k-points, bands at 5 k-points, spin-polarised): 58 s on 32 vCPUs (Intel Xeon)."]}}